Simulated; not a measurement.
{"formula": "Nb2Co3Pt4", "space_group": "C2/m", "property": "magnetic ground state among collinear orders", "method": {"name": "r²SCAN", "program": "dft", "known_error": "On metals of V to Ni other than oxides and halides in our tests, it told rightly whether a magnet has a net moment or is an antiferromagnet in 82 of 96, made strong magnets' net moments 14% too large on average, and gave moments to 13 of 22 that have no magnetic order. Its competing phases and elements may have used any of our builds. Put on one zero, their energies agreed within 0.13 meV per atom in nine of ten, but about one magnetic run in fifty ended in another state."}, "notes": ["The moments are spins alone, and a site's is that within a sphere whose radius is about 0.4 of its atom's shortest bond.", "A label such as Co1 counts that element's sites, in the structure's order.", "The values with spin–orbit coupling rest on a further run, with no atom moved and the spins started along c. All the others leave it out.", "Moments that are too large can reverse the polarisation's sign, as they do in iron.", "r²SCAN puts the magnetic metals Cr, Fe and Co too low in energy beside many of their compounds, so one that has been made can seem unstable, most of all where that element is among its competing phases.", "In our tests r²SCAN made most magnetic metals' net moments too large, a few by over half. A weak moment can be several times too large, and even a large one may not be real."], "caution": "Some of these results are doubtful; see the notes after them.", "values": {"magnetic_order": "ferromagnetic", "kind_of_order_is_decided_in_this_method": true, "net_moment_μB_per_formula_unit": 5.45, "magnetisation_T": 0.49, "site_moments_μB": {"Nb": -0.15, "Co1": 1.89, "Co2": 1.89, "Pt1": 0.12, "Pt2": 0.1}, "spin_polarisation_at_fermi_level_percent": -22, "with_spin_orbit": {"sizes_of_spin_moments_μB": {"Co": 1.89}, "net_spin_moment_μB_per_formula_unit": 5.46}, "without_it_on_the_same_k_points": {"sizes_of_spin_moments_μB": {"Co": 1.89}, "net_spin_moment_μB_per_formula_unit": 5.46}, "list_of_orders": [{"order": "parallel spins", "energy_meV_per_magnetic_atom": 0}, {"order": "spins opposed in none of the Co2–Co2 pairs at 2.49 Å, all at 2.95 Å and all of the Co1–Co2 pairs at 3.74 Å", "energy_meV_per_magnetic_atom": 15.6}, {"order": "spins opposed in none of the Co2–Co2 pairs at 2.49 Å, none at 2.95 Å and all of the Co1–Co2 pairs at 3.74 Å", "energy_meV_per_magnetic_atom": 22}, {"order": "spins opposed in all of the Co2–Co2 pairs at 2.49 Å, all at 2.95 Å and none of the Co1–Co2 pairs at 3.74 Å", "energy_meV_per_magnetic_atom": 46}]}, "structure": {"cell": {"a": 8.727, "b": 3.968, "c": 8.069, "beta": 111.74}, "sites": [["Nb", "4i", 0.3224, 0, 0.7667], ["Co", "2a", 0, 0, 0], ["Co", "4i", 0.3467, 0, 0.445], ["Pt", "4i", 0.0185, 0, 0.3366], ["Pt", "4i", 0.3363, 0, 0.1116]], "relaxed_in": "r²SCAN", "starting_structure": "a calculated one from the Alexandria database"}, "ground_state": {"method": "r²SCAN", "program": "dft", "energy_above_hull_meV_per_atom": 69}, "notes_on_the_results": {"notes": ["By their coarse meshes of k-points, the list's energies can be several meV off.", "The polarisation is averaged over about 0.1 eV, and is negative since it favours the minority spin.", "This is the lowest state found from 15 collinear starts. The list's distances and energies, per Co, are from rougher runs with fewer k-points, on the structure relaxed from parallel spins. With the two compared states relaxed and with the full k-points, the best other state lies 13.9 meV per Co higher. The list leaves out further states, from +34 up."]}}